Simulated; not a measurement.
{"formula": "BaCa(CO3)2", "space_group": "P2_1/m", "property": "band gap under pressure", "method": {"name": "r²SCAN, from cells of slightly less and more volume with the shape and atoms relaxed, at 0 K", "program": "dft", "known_error": "In our tests of r²SCAN on nine mostly stiff crystals without moments, the gap's dE/d ln V was on average 1.0 eV from the measured one and its dE/dP 7 meV per GPa, though a soft crystal's error per GPa can be many times that."}, "notes": ["The remaining notes are on the crystal's structure and ground state.", "The gap in r²SCAN is typically 20 to 30% too narrow, by our tests."], "caution": "Some of these results are doubtful; see the notes after them.", "values": {"gap_slope_with_pressure_meV_per_GPa": -4.2, "gap_slope_with_log_volume_eV": 0.26, "least_direct_gap_slope_with_log_volume_eV": 0.43, "hydrostatic_bulk_modulus_GPa": 60.5}, "measured": ["The measured bulk modulus is 57 ± 3 GPa, at room temperature, by x-ray diffraction under pressure, on natural single crystals and powder (Chuliá-Jordán et al., Scientific Reports, 2022).", "Crystals usually soften as they warm, so a modulus that is measured at room temperature tends to lie below the true one at 0 K.", "Measured: bulk modulus 57 GPa (barytocalcite, monoclinic, single crystal, 300 K, high-pressure single-crystal and powder XRD)."], "structure": {"cell": {"a": 6.54, "b": 5.248, "c": 8.093, "beta": 106.2}, "sites": [["Ba", "2e", 0.2102, 0.25, 0.3518], ["Ca", "2e", 0.3038, 0.25, 0.8767], ["C", "2e", 0.7478, 0.25, 0.399], ["C", "2e", 0.7531, 0.25, 0.8854], ["O", "2e", 0.64, 0.25, 0.5086], ["O", "2e", 0.9374, 0.25, 0.8638], ["O", "4f", 0.1923, 0.5382, 0.6538], ["O", "4f", 0.3475, 0.5393, 0.1064]], "relaxed_in": "r²SCAN", "starting_structure": "a measured one from the Crystallography Open Database"}, "ground_state": {"method": "r²SCAN", "program": "dft", "energy_above_hull_meV_per_atom": 0, "band_gap_eV": 5.4, "magnetic_order": "none"}, "notes_on_the_results": {"notes": ["With 2% less and more volume (steps of 0.02 in ln V), and the shape and atoms relaxed, the pressure changes by +1.26 and −1.16 GPa, which is a bulk modulus of 60.5 GPa. Each 1% of volume changes a by 0.27%, b by 0.13% and c by 0.53%, and the angles too.", "The r²SCAN gap changes by −7 meV when squeezed and by +3 meV when stretched, so dE/d ln V is 0.26 eV and dE/dP is −4.2 meV per GPa. The two sides differ, so that slope is rough.", "The least direct gap changes by −10 meV when squeezed and by +7 meV when stretched, so its dE/d ln V is 0.43 eV and its dE/dP is −7.2 meV per GPa.", "A slope of under 1 eV in the volume is within the method's error, so even its sign is unsure."]}, "run_times": {"this_property": ["r²SCAN relaxation in a fixed cell, 7 runs (20 atoms, 150 k-points): from 25 s to 55 s (both of those: 6 steps) on 16 vCPUs, summing to 4.9 min.", "r²SCAN single point with band energies, 3 runs (20 atoms, 36 k-points, bands at 61 k-points): 4 to 6 s each on 16 vCPUs (AMD EPYC), summing to 15 s.", "Together these used 83 vCPU-minutes."]}}